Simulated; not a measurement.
{"formula": "CuCl", "space_group": "F-43m", "property": "the electronic and static permittivities, Born charges and optical vibrations at Γ", "method": {"name": "the dielectric response, starting from the crystal as relaxed in PBE", "program": "our DFT code", "run_in": "PBE", "as_run": ["Our DFT code calculated the response to a field and the vibrations at Γ by perturbation theory in PBE, for the relaxed crystal."], "by_quantity": ["birefringence: PBE, of the electrons alone, at long wavelengths; in size", "refractive index: PBE, of the electrons alone, at long wavelengths"], "in_general": "Perturbation theory gives the electronic permittivity and, except in most magnets, the Born charges. Where it can't take the ground state's functional, another stands in. Harmonic vibrations give the ions' part. Against measurements, r²SCAN's electronic permittivity was typically 5% off (HSE06's 2%), at worst 31% high or 66% low, and the top frequency 3%. Across 120 crystals, r²SCAN's static permittivity was typically 4% off below 20, and 21% above. Our DFT code gives the electrons' response and force constants. A repeat uses VASP. Our own scripts take slopes where runs give only forces or Berry phases, impose symmetry and sum rules, find the modes, and apply Gonze and Lee's formulas.", "caveats": ["In our tests r²SCAN's ε∞ was 7% above measurement in GaAs, but 29% in Cu₂O, whose band edge has d states."]}, "notes": ["Our DFT code calculated the response to a field and the vibrations at Γ by perturbation theory in PBE, for the relaxed crystal."], "caution": "Some of these results are doubtful; see the notes after them.", "structure": {"cell": {"a": 5.423}, "sites": [["Cu", "4a", 0, 0, 0], ["Cl", "4c", 0.25, 0.25, 0.25]], "relaxed_in": "PBE", "starting_structure": "a measured one from the Crystallography Open Database"}, "values": {"electronic_permittivity": 5.27, "static_permittivity": 9.3, "refractive_index": 2.295, "birefringence": 0, "lowest_optical_vibration_at_Γ_in_cm⁻¹": 132, "highest_vibration_at_Γ_without_the_longitudinal_shift_in_cm⁻¹": 132, "highest_vibration_at_Γ_with_the_longitudinal_shift_in_cm⁻¹": 175}, "notes_on_the_results": {"notes": ["Electronic permittivity ε∞, with the ions held: 5.27. Well below the gap and above the vibrations, the mean gives a refractive index of 2.295. In PBE, whose gaps are usually too narrow, the least direct gap is only 0.53 eV, so the index and the figures that follow from it may be too large. In our tests r²SCAN's ε∞ was 7% above measurement in GaAs, but 29% in Cu₂O, whose band edge has d states.", "Born charges in e, as means over directions: Cu +1.14, Cl −1.14.", "Static permittivity, with the ions free and the cell held: 9.31. The ions' part comes from the vibration at 132 cm⁻¹, whose kinetic energy is 64% Cl and 36% Cu.", "Optical vibrations at Γ, without the longitudinal shift, in cm⁻¹: 132* (×3). Those marked * are infrared-active. With the field that a long polar wave brings, the highest frequency in any direction is 175 cm⁻¹."], "on_the_method": {"caveats": ["In PBE, whose gaps are usually too narrow, the least direct gap is only 0.53 eV, so the index and the figures that follow from it may be too large."]}}, "run_times": {"this_calculation": ["Our DFT code, PBE DFPT Γ-point phonons, permittivity and Born charges with their ground state (2 atoms, 1,024 k-points, 4,840-point k-mesh for the field's response in a reduced basis): 2.3 min on 4 vCPUs (Intel Xeon)."]}}